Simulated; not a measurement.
{"formula": "Y4AuC2Bi", "space_group": "P-6m2", "property": "relaxed structure and formation energy", "method": {"name": "r²SCAN", "program": "dft", "known_error": "On alloys and other crystals with few anions or none in our tests, it missed measured formation enthalpies by 0.05 eV per atom and volumes by 1.5% on average. Its competing phases and elements may have used any of our builds. Put on one zero, their energies agreed within 0.13 meV per atom in nine of ten, but about one magnetic run in fifty ended in another state."}, "notes": ["A learned potential took the relaxation's first steps, and DFT finished it. No distortion of lower symmetry was looked for, except any that an order of spins or orbitals brings, so the crystal may be unstable against one.", "The values with spin–orbit coupling rest on a further run, with no atom moved and the spins started along c. All the others leave it out.", "The hull is built from a list of measured and predicted phases of these elements, in the same method. Most of those were relaxed by a learned potential and then loosely by DFT, which in a few left the potential's cell as it was.", "In our tests the cohesive energies of 22 transition metals missed by 0.4 eV per atom on average, and a compound carries its elements' errors in proportion.", "Without spin–orbit coupling, which lowers free atoms of Tl, Pb, Bi and Po, the cohesive energy is too high.", "The states at the Fermi level are averaged over about 0.1 eV.", "A label such as Y1 counts that element's sites, in the structure's order.", "Our list of phases has no other structure of this formula, so none was compared."], "caution": "Some of these results are doubtful; see the notes after them.", "structure": {"cell": {"a": 3.686, "c": 14.798}, "sites": [["Y", "2g", 0, 0, 0.3247], ["Y", "2h", "1/3", "2/3", 0.1455], ["Au", "1a", 0, 0, 0], ["C", "2i", "2/3", "1/3", 0.2393], ["Bi", "1d", "1/3", "2/3", 0.5]], "relaxed_in": "r²SCAN", "before_relaxation": {"source": "a calculated one from the Open Quantum Materials Database", "space_group": "P-6m2", "cell": {"a": 3.684, "c": 14.873}, "sites": [["Y", "2g", 0, 0, 0.3244], ["Y", "2h", "1/3", "2/3", 0.1459], ["Au", "1a", 0, 0, 0], ["C", "2i", "2/3", "1/3", 0.2375], ["Bi", "1d", "1/3", "2/3", 0.5]]}}, "values": {"formation_energy_eV_per_atom": -0.681, "energy_above_hull_meV_per_atom": 70, "cohesive_energy_eV_per_atom": 5.36, "band_gap_eV": 0.0, "states_at_fermi_level_per_eV_per_atom": 0.4, "unenhanced_sommerfeld_coefficient_mJ_per_K2_per_mol_of_atoms": 0.94, "density_g_per_cm3": 7.49, "volume_Å3_per_atom": 21.76, "magnetic_order": "ferromagnetic", "kind_of_order_is_decided_in_this_method": false, "net_moment_μB_per_formula_unit": 0.77, "formation_energy_with_spin_orbit_eV_per_atom": -0.679, "band_gap_with_spin_orbit_eV": 0.0, "states_at_fermi_level_with_spin_orbit_per_eV_per_atom": 0.38, "dimensions_of_bonding": 3, "is_polar": false, "nearest_neighbours_Å": {"Y–C": 2.47, "Y–Au": 3.03, "Y–Bi": 3.36}, "neighbours": {"Y1": "3 C at 2.47 Å, 3 Bi at 3.36 Å and 9 Y (3 at 3.40 and 6 at 3.69 Å)", "Y2": "3 C at 2.54 Å, 3 Au at 3.03 Å and 9 Y (3 at 3.40 and 6 at 3.69 Å)", "Au": "6 Y at 3.03 Å [trigonal prism]", "C": "6 Y (3 at 2.47 and 3 at 2.54 Å) [CY₆ octahedron, angles 85 to 96°]", "Bi": "6 Y at 3.36 Å and 6 Bi at 3.69 Å [anticuboctahedron]"}, "shortest_distances_of_other_pairs_Å": {"Au–Au": 3.69}, "lowest_mixture_of_other_formulas": [{"formula": "Y3C4", "space_group": "P4/mnc", "share_of_atoms": 0.35, "formation_energy_eV_per_atom": -0.475, "structure_is_from": "the Materials Project"}, {"formula": "YBi", "space_group": "Fm-3m", "share_of_atoms": 0.25, "formation_energy_eV_per_atom": -1.128, "structure_is_from": "the Materials Project"}, {"formula": "Y3AuC", "space_group": "Pnma", "share_of_atoms": 0.25, "formation_energy_eV_per_atom": -0.637, "structure_is_by_analogy": true}, {"formula": "YAu", "space_group": "Cmcm", "share_of_atoms": 0.15, "formation_energy_eV_per_atom": -0.957, "structure_is_from": "the Materials Project"}], "energy_above_that_mixture_meV_per_atom": 70}, "notes_on_the_results": {"notes": ["Through its 3 C, each Y shares edges with 3 Y, and corners with 9 Y (Y–C–Y 93 to 178°). That count leaves out Au and Bi.", "The formation energy is relative to hcp Y (ferromagnetic in r²SCAN, unlike the real metal; the moments lower that metal by about 40 meV per Y atom), fcc Au, graphite and rhombohedral Bi.", "The magnetic order is undecided, since a rougher run with opposed spins, which are slight within the atomic spheres, ended near or below parallel spins and wasn't followed up. DFT often gives a metal weak moments that the real one lacks, so this one's may not be real."]}, "run_times": {"relaxation_and_ground_state": ["The learned potential PET-MAD, first guess at the structure, which DFT may not use (8 atoms): 11 s on 4 vCPUs (AMD EPYC).", "r²SCAN single point, 8 runs (8 atoms): from 10 s (300 k-points, light settings) to 62 s (300 k-points, spin-polarised, light settings) on 4 vCPUs, summing to 3.4 min.", "r²SCAN single point, 3 runs (16 atoms, spin-polarised, light settings): from 16 s to 80 s (both of those: 200 k-points) on 16 vCPUs (AMD EPYC), summing to 1.9 min.", "r²SCAN relaxation, 3 runs (8 atoms): from 15 s (676 k-points, 5 steps) to 27 s (676 k-points, spin-polarised, 5 steps) on 16 vCPUs (AMD EPYC), summing to 63 s.", "r²SCAN relaxation (8 atoms, 300 k-points, 5 steps): 15 s on 4 vCPUs (Intel Xeon).", "r²SCAN single point with band energies (8 atoms, 676 k-points, bands at 125 k-points, spin-polarised): 24 s on 16 vCPUs (AMD EPYC).", "r²SCAN single point with density of states (8 atoms, 128 k-points, 1,024-point k-mesh for the density of states, spin-polarised): 12 s on 16 vCPUs (AMD EPYC).", "r²SCAN+SOC single point with density of states (8 atoms, 128 k-points, 1,024-point k-mesh for the density of states): 26 s on 16 vCPUs (AMD EPYC).", "Together these used 80 vCPU-minutes."]}}